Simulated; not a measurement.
{"property": "core-level binding energies and their shifts (XPS)", "surface": "α-cristobalite SiO₂(101) with 4.9 single silanols per nm²", "species": "What this step leaves on the surface.", "step": "Ligand swap with a co-reactant, on α-cristobalite SiO₂(101) with 4.9 single silanols per nm²: first WCl₅ binds at O–H and loses Cl as HCl; and in this step AlHMe₂ monomer swaps H for the grafted group's Cl", "equation": "O–WCl₄* + AlHMe₂ → O–WHCl₃* + AlMe₂Cl", "notation": "A star marks what is bound to the surface. The atoms before a grafted atom count the surface's hydrogens that its ligands have taken, and it may be bonded to more. Me is methyl. AlHMe₂ arrives as a monomer. Such compounds can form dimers or chains, and the energies leave out what it takes to part those.", "molecules": ["WCl₅, tungsten pentachloride", "AlHMe₂, hydridodimethylaluminium (DMAH)"], "structure_from": "r²SCAN+rVV10 in our DFT code relaxed it, after a search with a learned potential. In that functional the step's energy is -0.72 eV, where a negative one is downhill. That doesn't show that the step occurs, and the product may have lower forms.", "series": ["Core levels after a step on α-cristobalite SiO₂(101) with 4.9 single silanols per nm²: first MCl₅ binds at O–H and loses Cl as HCl; and in this step AlHMe₂ monomer swaps H for the grafted group's Cl, changing the central atom M", "Core levels after a step on α-cristobalite SiO₂(101) with 4.9 single silanols per nm²: first WCl₅ binds at O–H and loses Cl as HCl; and in this step a molecule swaps H for the grafted group's Cl, changing the molecule"], "slab": "The slab was cut from the bulk crystal, with two sheets of tetrahedra. Its lowest layers are held at the bulk's places, and their cut bonds are capped with H. Its top was annealed with the learned potential PET-MAD-S 1.6, and r²SCAN+rVV10 then chose among several forms. Here its cell has 64 O, 32 Si, 16 H, W and 3 Cl in all, on 1.63 nm², which makes 0.61 of the added species per nm².", "definition": "A binding energy is the energy that takes one electron out of that atom's core shell, with the other electrons relaxed and the nuclei held, as in the main line of an X-ray photoelectron spectrum (XPS). It counts from the clean face's vacuum level, with the substrate's own lines held where they are on the clean face, as spectra are aligned in practice. A measured spectrum counts from the sample's Fermi level, and so lies several eV lower, so it's the distances between the lines here, the substrate's included, that compare with one. A shift is this line less the other, so that a positive one is a higher binding energy. Its initial-state part is the change in the depth of the shell's Kohn–Sham level without a hole, and its final-state part is the rest, which is negative where the hole is better screened. Satellites, multiplets and vibrations are left out.", "method": "Plane-wave PAW DFT in VASP 6.6.1, in r²SCAN, HSE06 and PBEsol, all on that one structure, with a cutoff of 450 eV, real-space projectors, Gaussian smearing of 0.05 eV, the Γ point, and the Coulomb kernel cut off across the vacuum. The PAW files are O, Si_GW, H, W_sv_GW and Cl_GW. Each energy is the difference of two self-consistent total energies, with and without the hole (ΔSCF). The hole is spherical and has no spin, and the rest of the core is frozen. The runs are spin-polarised, with the total moment held at 1 μB. The electron leaves the slab. Our own classical correction turns the thin slab, with a hole in every cell, into a thick solid with one hole. It treats the hole as a charge in a layered dielectric (after Komsa and Pasquarello, Phys. Rev. Lett. 110, 095505, 2013), whose permittivity is the slab's own answer to a field in r²SCAN. With a hole the bands' fillings are held, with few or no empty bands, so VASP's warnings of too few bands and of their order are expected. The energy is minimised until a step gains under 3 meV, or for at most 21 steps (twice, if those still gain over 30), in PBEsol from the ground state's orbitals, and then in each other functional from the last one's. That aims at the state which grows out of the ground state, though where the hole pulls an empty level down, electrons can drift into it. Charges are Bader's, from critic2, and count the hole's own. They're only a rough guide to a shift, since a hole makes its atom's basin swell, and the border between two atoms of one element moves easily. So a species' gain of Bader electrons overstates what the hole draws from the slab, most of all where its atom is bonded to the surface. A bond here is a distance within about 0.4 Å of the sum of two covalent radii.", "scale": "The calculation gives only differences, so each functional is made to match one measured line of each element, which no shift depends on: W 4f7/2 at 31.4 eV from the Fermi level in tungsten (as given by the X-Ray Data Booklet), with HSE06 made to match r²SCAN on a smaller cell of it; Cl 2p3/2 at 207.39 eV in HCl gas (as given by Beach, 1985); O 1s at 539.9 eV in H2O gas (as given by Ozaki et al., 2016); Si 2p3/2 at 107.1 eV in SiH4 gas (our estimate from the 107.3 eV that Ozaki et al., 2016 give for Si 2p, which we take for the doublet's centre).", "known_errors": "Our lab check was on OH, water and small molecules on oxides, half of them on TiO₂. r²SCAN missed 14 measured shifts between two lines of one element in one sample by 0.30 eV on average, or 11% of their mean size (HSE06 by 0.31 eV and PBEsol by 0.29 eV), and by 1.1 at most, and had the right sign in 14 of the 14 of 0.2 eV or more. It missed 4 distances between lines of unlike elements by 0.34 eV on average, or 0.16% (HSE06 by 0.26 eV and PBEsol by 0.53 eV), and by 0.5 at most. That met our own marks. It had no case like this one, with such a species on this sort of substrate, so these values' errors may be larger. A transition metal's own line in a compound is less sure: r²SCAN missed 6 measured shifts of Ti, Cr, Fe and Co between gases by 0.45 eV on average, or 18% (HSE06 by 0.30 eV). The scale of W is set in a metallic crystal, and carries over to other materials less well. On such scales r²SCAN's binding energies of gases were off from measurements by -0.1 to +0.1 eV for Sn, -1.2 to -0.3 eV for Ti, -1.1 to -0.3 eV for Cr, +0.3 to +0.4 eV for Fe and +0.2 to +0.9 eV for Co (at most 0.3%), and no other element was tested. A distance between such a line and another element's has that error too, and shifts between like compounds should be surer. On the molecules by which we chose the PAW files, r²SCAN's shifts differed on average from those of all-electron PySCF, whose whole core relaxes, by 0.07 eV for W (1%; 4 molecules; 0.03 eV in the final-state part alone), 0.09 eV for Cl (3%; 7 molecules; 0.03 eV in the final-state part alone), 0.03 eV for O (2%; 8 molecules; 0.05 eV in the final-state part alone) and 0.18 eV for Si (7%; 6 molecules; 0.11 eV in the final-state part alone). In tests on a few insulators and semiconductors, a line moved by 0.03 eV on average and 0.16 at most with the holes twice as far apart, at the same coverage (21 holes, in PBEsol); by 0.03 eV on average and 0.10 at most with a thicker slab (9 holes, in PBEsol); by 0.01 eV on average and 0.08 at most with a finer k-mesh (15 holes, in PBEsol); by 0.03 eV on average and 0.13 at most with a cutoff of 600 eV and exact projectors (9 holes, in r²SCAN). Between our thin slabs of one compound, the distance of the substrate's own lines from each other varies by up to about 0.4 eV (0.7 in SrTiO₃). No shift of a surface species from a free molecule was checked against measurements, and such a one also has the error of the face's vacuum level. The lines are for this coverage, and include the field of the species in the other cells. In three PBEsol tests outside metals, a quarter of the coverage moved a line by 0.14 to 0.37 eV, or 14 to 27% of the species' change to the vacuum level. A line also depends on its structure: bonds 0.02 Å shorter moved one molecule's Hf 4f by 0.22 eV.", "substrate": {"about": "Its own lines are of a hole on one atom near the clean slab's middle, which is only 4 Å under its outermost atoms, moved by their initial-state shifts to the mean of that element's atoms there.", "binding_energy_eV": {"Si 2p3/2": {"r²SCAN": 108.64, "HSE06": 108.69, "PBEsol": 108.4}, "O 1s": {"r²SCAN": 537.97, "HSE06": 537.95, "PBEsol": 537.94}}, "electronic_permittivity_in_the_slab's_middle_in_r²SCAN": 2.2, "change_of_the_vacuum_level_from_the_clean_face's_in_r²SCAN_eV": 0.39}, "lines": [{"line": "W 4f7/2", "atom": "W1", "which_is": "W in Cl3HW, bonded to H and 3 Cl, and to 2 O of the surface", "atoms_like_it_with_itself": 1, "bond_lengths_ang": {"H": [1.67], "Cl": [2.27, 2.32, 2.35], "surface O": [1.85, 2.52]}, "height_over_the_clean_face's_outermost_heavy_atom_ang": 1.3, "doubt": "Its energy was slow to settle, probably as electrons drifted into a level that the hole pulls down. So every functional's value may include some or all of that transfer, and a measured line may be split, or lie higher. The atom has a moment, so its measured line is split by the hole's spin, and this is only about the mean of those parts.", "binding_energy_eV": {"r²SCAN": 40.54, "HSE06": 40.82, "PBEsol": 40.04}, "shifts": [{"from": "free WF6's W bonded to 6 F", "eV": {"r²SCAN": -5.33, "HSE06": -5.63, "PBEsol": -5.14}, "initial-state_part_in_r²SCAN_eV": -3.55, "final-state_part_in_r²SCAN_eV": -1.78}], "in_r²SCAN": {"bader_charge_without_and_with_the_hole_e": [2.27, 2.04], "species'_gain_of_bader_electrons_with_the_hole": 0.33, "moment_without_and_with_the_hole_muB": [0.83, 0.64], "correction_for_the_hole's_images_already_included_eV": 2.19}}, {"line": "Cl 2p3/2", "atom": "Cl2", "which_is": "Cl in Cl3HW, bonded to W", "atoms_like_it_with_itself": 2, "bond_lengths_ang": {"W": [2.32]}, "height_over_the_clean_face's_outermost_heavy_atom_ang": 1.2, "binding_energy_eV": {"r²SCAN": 204.14, "HSE06": 204.17, "PBEsol": 204.16}, "shifts": [{"from": "free HCl's Cl bonded to H", "eV": {"r²SCAN": -3.25, "HSE06": -3.22, "PBEsol": -3.23}, "initial-state_part_in_r²SCAN_eV": -0.78, "final-state_part_in_r²SCAN_eV": -2.47}], "in_r²SCAN": {"bader_charge_without_and_with_the_hole_e": [-0.51, 0.09], "species'_gain_of_bader_electrons_with_the_hole": 0.15, "range_of_the_like_atoms'_initial-state_shifts_from_this_one_eV": [0.0, 0.25], "correction_for_the_hole's_images_already_included_eV": 2.18}}, {"line": "Cl 2p3/2", "atom": "Cl3", "which_is": "Cl in Cl3HW, bonded to W", "atoms_like_it_with_itself": 1, "bond_lengths_ang": {"W": [2.27]}, "height_over_the_clean_face's_outermost_heavy_atom_ang": 2.9, "doubt": "Its energy was slow to settle, probably as electrons drifted into a level that the hole pulls down. So every functional's value may include some or all of that transfer, and a measured line may be split, or lie higher. ", "binding_energy_eV": {"r²SCAN": 204.72, "HSE06": 204.78, "PBEsol": 204.75}, "shifts": [{"from": "free HCl's Cl bonded to H", "eV": {"r²SCAN": -2.67, "HSE06": -2.61, "PBEsol": -2.64}, "initial-state_part_in_r²SCAN_eV": -0.15, "final-state_part_in_r²SCAN_eV": -2.52}], "in_r²SCAN": {"bader_charge_without_and_with_the_hole_e": [-0.47, 0.12], "species'_gain_of_bader_electrons_with_the_hole": 0.22, "correction_for_the_hole's_images_already_included_eV": 2.24}}, {"line": "O 1s", "atom": "O4", "which_is": "surface O bonded to H and Si, and to W of the species", "atoms_like_it_with_itself": 1, "bond_lengths_ang": {"H": [0.97], "Si": [1.66], "species W": [2.52]}, "hydrogen_bonds": ["donated to O, 2.17 Å from the H"], "height_over_the_clean_face's_outermost_heavy_atom_ang": -0.1, "binding_energy_eV": {"r²SCAN": 538.79, "HSE06": 538.79, "PBEsol": 538.66}, "shifts": [{"from": "the substrate's own line", "eV": {"r²SCAN": 0.81, "HSE06": 0.84, "PBEsol": 0.72}, "initial-state_part_in_r²SCAN_eV": 0.75, "final-state_part_in_r²SCAN_eV": 0.06}], "in_r²SCAN": {"bader_charge_without_and_with_the_hole_e": [-1.47, null], "correction_for_the_hole's_images_already_included_eV": 2.05}}, {"line": "O 1s", "atom": "O5", "which_is": "surface O bonded to Si, and to W of the species", "atoms_like_it_with_itself": 1, "bond_lengths_ang": {"Si": [1.66], "species W": [1.85]}, "height_over_the_clean_face's_outermost_heavy_atom_ang": -0.3, "binding_energy_eV": {"r²SCAN": 537.82, "HSE06": 537.82, "PBEsol": 537.84}, "shifts": [{"from": "the substrate's own line", "eV": {"r²SCAN": -0.15, "HSE06": -0.13, "PBEsol": -0.11}, "initial-state_part_in_r²SCAN_eV": 0.91, "final-state_part_in_r²SCAN_eV": -1.06}], "in_r²SCAN": {"bader_charge_without_and_with_the_hole_e": [-1.3, -0.8], "correction_for_the_hole's_images_already_included_eV": 2.11}}], "agreement_of_the_functionals": {"shifts_whose_sign_they_agree_on": 5, "shifts_whose_sign_they_disagree_on": 0, "their_mean_span": "0.15 eV, or 6% of the shifts' mean size"}, "clean_face's_top_atoms'_binding_energies_in_r²SCAN_eV": ["O bonded to H and Si, 0.3 Å deep: 538.52", "O bonded to 2 Si, 1.3 Å deep: 538.13", "O bonded to 2 Si, 1.9 Å deep: 538.04", "O bonded to 2 Si, 2.9 Å deep: 537.98"], "structure": {"about": "In Å, with z along the outward normal. The atoms with lines are numbered, and the rest of the species and the slab's nearest atoms follow.", "cell_ang": [[12.857, 0.0, 0.0], [-2.052, 12.692, 0.0], [0.0, 0.0, 22.0]], "atoms": ["W1 0.00 0.00 0.00", "Cl2 -0.29 -2.29 -0.14", "Cl3 1.59 -0.35 1.58", "O4 2.06 0.27 -1.42", "O5 -0.95 0.18 -1.58", "Cl 0.29 2.31 0.32", "H -1.30 0.02 1.05", "H 2.48 -0.61 -1.40", "Si -1.39 -0.38 -3.07", "Si 2.40 1.19 -2.76", "H -1.17 3.34 -0.74", "O -0.97 0.77 -4.13", "O 2.64 0.14 -3.96", "O 1.08 2.07 -3.04", "O -0.57 -1.73 -3.34", "O -2.95 -0.75 -3.18", "O 3.67 2.18 -2.60", "O -1.80 3.85 -1.28", "O 2.67 -2.76 -1.66", "Si -0.10 2.13 -4.16", "O -1.74 -4.08 -2.63", "O 4.78 -1.07 -3.06", "H 3.56 -2.88 -1.31", "Si 3.65 -1.09 -4.23"]}, "run_times": ["the ground state of a slab in VASP, in PBEsol and then r²SCAN and then HSE06, with its answer to a field (116 atoms): 2,152 s on 16 vCPUs (AMD EPYC).", "a core hole of a slab in VASP, in PBEsol and then r²SCAN and then HSE06, 5 runs (116 atoms): 1,550 to 2,210 s each on 16 vCPUs (AMD EPYC, Intel Xeon)."]}